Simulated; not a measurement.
{"formula": "CsErZnTe3", "space_group": "Cmcm", "property": "relaxed structure and ground state", "method": {"name": "SCAN", "program": "VASP 6.6.1", "in_general": "The crystal is relaxed with density functional theory in VASP, a plane-wave PAW code, using SCAN, a meta-GGA functional, with spin. DFT starts from a learned potential's guess (PET-MAD or PET-OMat) where that lies near the starting structure, and from the starting structure too where the guess goes far. A few collinear magnetic orders are tried wherever a moment survives, and the relaxation keeps the starting symmetry unless such an order lowers it. All this is at 0 K, for perfectly ordered crystals, without zero-point energy, spin–orbit coupling, a Hubbard U or long-range dispersion forces. VASP gives the energies, forces and stresses, and our own optimiser moves the atoms and the cell, with the stress corrected for the finite cutoff.", "caveats": ["Holding 4f in the core can leave false steps in formation energy against La and Lu, which keep it in the valence. We haven't measured them in SCAN. A frozen 4f shell overstates the lanthanides' contraction. In our r²SCAN tests against measured cells, insulators' volumes were typically 2% too large with Pr or Nd and 1 to 2% too small with Dy to Tm, against 0.5% too large with Y, La or Lu.", "Spin–orbit coupling, which is left out, may narrow this gap. In our tests on 257 tellurides, pooled over methods from PBE and r²SCAN to hybrids and G₀W₀, it took 0.2 eV off the gap in the median, and up to 0.6.", "Our PAW files hold the 4f electrons of Er in the core, as those of a trivalent ion, so its 4f moments and levels are left out unless a method treats that shell by name."]}, "notes": ["Er is calculated as trivalent, with its 4f electrons held in the core, so their moment and levels are left out.", "Holding 4f in the core can leave false steps in formation energy against La and Lu, which keep it in the valence. We haven't measured them in SCAN. A frozen 4f shell overstates the lanthanides' contraction. In our r²SCAN tests against measured cells, insulators' volumes were typically 2% too large with Pr or Nd and 1 to 2% too small with Dy to Tm, against 0.5% too large with Y, La or Lu."], "structure": {"cell": {"a": 4.369, "b": 17.057, "c": 11.571}, "sites": [["Cs", "4c", 0, 0.2542, 0.25], ["Er", "4a", 0, 0, 0], ["Zn", "4c", 0, 0.5382, 0.25], ["Te", "4c", 0, 0.942, 0.25], ["Te", "8f", 0, 0.3811, 0.5568]], "relaxed_in": "SCAN", "starting_structure": "a measured one from the Crystallography Open Database", "before_relaxation": {"space_group": "Cmcm", "cell": {"a": 4.36, "b": 16.706, "c": 11.534}, "sites": [["Cs", "4c", 0, 0.2552, 0.25], ["Er", "4a", 0, 0, 0], ["Zn", "4c", 0, 0.5398, 0.25], ["Te", "4c", 0, 0.9412, 0.25], ["Te", "8f", 0, 0.3779, 0.5552]]}}, "values": {"volume_Å3_per_atom": 35.93, "density_g_per_cm3": 5.76, "formation_energy_eV_per_atom": -1.207, "band_gap_eV": 1.65, "least_direct_gap_eV": 1.65, "magnetic_order_without_4f_moments": "none"}, "measured": ["Measured at 153 K: a = 4.360 Å, b = 16.706 Å and c = 11.534 Å (Yao et al., Inorganic Chemistry, 2004; COD 4312036). The relaxed volume is 2.6% larger. In the measured cell, the relaxed fractional coordinates put every atom within 0.06 Å of its measured place."], "notes_on_the_results": {"notes": ["Relaxed CsErZnTe₃: space group Cmcm, 12 atoms in the primitive cell, 35.93 Å³ per atom, 5.76 g/cm³", "Neighbours: Cs has 8 Te (6 at 3.88 and 2 at 4.16 Å). Er has 6 Te (4 at 3.05 and 2 at 3.06 Å) [ErTe₆ octahedron]. Zn has 4 Te (2 at 2.63 and 2 at 2.73 Å) [ZnTe₄ tetrahedron, angles 106 to 117°]. Te1 has 2 Zn at 2.73 Å (106° apart), 2 Er at 3.06 Å and 2 Cs at 3.88 Å. Te2 has 1 Zn at 2.63 Å, 2 Er at 3.05 Å and 3 Cs (2 at 3.88 and 1 at 4.16 Å). The shortest Er–Zn distance is 3.68 Å.", "Formation energy: −1.207 eV per atom, from bcc Cs (space group Im-3m), hcp Er (space group P6_3/mmc, with weak ferromagnetic 5d moments in SCAN), hcp Zn (space group P6_3/mmc) and trigonal Te (space group P3_121).", "Magnetism: no moments survive from a start with parallel spins. Er's 4f moment is left out, since its 4f electrons are held in the core.", "Band gap (SCAN): 1.65 eV, direct, at Γ. Spin–orbit coupling, which is left out, may narrow this gap. In our tests on 257 tellurides, pooled over methods from PBE and r²SCAN to hybrids and G₀W₀, it took 0.2 eV off the gap in the median, and up to 0.6."]}, "run_times": {"this_calculation": ["VASP, SCAN single point (12 atoms, 20 k-points, spin-polarised, light settings): 5.9 min on 4 vCPUs (AMD EPYC).", "The learned potential PET-OMat, finite-difference Hessian to precondition DFT's relaxation, 2 runs (12 atoms): 10 to 12 s each on 4 vCPUs.", "VASP, SCAN relaxation, 2 runs (12 atoms): 11 min (20 k-points, 4 steps) and 12 min (81 k-points, 3 steps) on 16 vCPUs (AMD EPYC).", "VASP, SCAN single point with band energies (12 atoms, 24 k-points, bands at 52 k-points): 11 min on 16 vCPUs (AMD EPYC).", "Together these used 9.4 vCPU-hours."]}}